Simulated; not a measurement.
{"formula": "BiSb7Te12", "space_group": "C2/m", "property": "pair of antisites", "of": {"defect": "Bi and Sb on each other's sites", "charge": 0}, "method": {"name": "r²SCAN+rVV10 supercell, relaxed in a fixed cell", "program": "dft", "known_error": "It wasn't checked against measurement; in seven tests a larger cell changed it by up to 0.34 eV, and may change it by more where the two atoms aren't neighbours or leave their sites."}, "notes": ["Two nearby atoms of unlike elements, from among Bi, Sb and Te, were exchanged in a supercell of 80 atoms that repeats every 13.7 Å, and all atoms were relaxed in the fixed cell.", "Only the neutral defect was calculated, though in a crystal with a gap a charged one may cost less.", "An element's sites are numbered in the order in which the structure lists them.", "The values leave out spin–orbit coupling.", "The remaining notes are on the crystal's structure and ground state.", "The ground state's band edges weren't searched for again with spin–orbit coupling, so its gap with that may be too wide. The ground state's two gaps alone don't show whether spin–orbit coupling has inverted the bands.", "Without spin–orbit coupling, the gap in r²SCAN+rVV10 of a compound of Pb, Bi or Po can be far wider than the real one, as it is in PbTe and Bi₂Te₃.", "With spin–orbit coupling a gap in r²SCAN+rVV10 is usually too narrow, unless the bands are inverted, so it needn't be nearer the real one than the gap without."], "values": {"energy_to_exchange_two_nearby_atoms_eV": 0.0}, "structure": {"cell": {"a": 14.898, "b": 17.192, "c": 11.474, "beta": 115.62}, "sites": [["Bi", "4i", 0.1035, 0, 0.8066], ["Sb", "4i", 0.3949, 0, 0.1879], ["Sb", "8j", 0.1004, 0.2498, 0.8055], ["Sb", "8j", 0.146, 0.375, 0.1919], ["Sb", "8j", 0.1477, 0.1257, 0.1908], ["Te", "2a", 0, 0, 0], ["Te", "2b", 0, 0.5, 0], ["Te", "4g", 0, 0.2499, 0], ["Te", "4i", 0.2198, 0, 0.6411], ["Te", "4i", 0.2852, 0, 0.3531], ["Te", "8j", 0.0341, 0.3754, 0.3547], ["Te", "8j", 0.0393, 0.1284, 0.3591], ["Te", "8j", 0.215, 0.2503, 0.6455], ["Te", "8j", 0.2491, 0.3741, -0.0004]], "relaxed_in": "r²SCAN+rVV10", "starting_structure": "an ordered model of a disordered alloy, made by putting other elements into a structure from the Materials Project or the Crystallography Open Database and relaxing it with the learned potential PET-OMat"}, "ground_state": {"method": "r²SCAN+rVV10", "program": "dft", "energy_above_hull_meV_per_atom": 0, "magnetic_order": "none"}, "notes_on_the_results": {"notes": ["The cheapest pair is Bi–Sb3 (4.30 Å), whose exchange takes 0.00 eV.", "The mean distance to the atoms that were nearest to each site goes from 3.14 to 3.08 Å with Sb on Bi's site (6 Te, which end at 2.97 to 3.19 Å) and from 3.09 to 3.14 Å with Bi on Sb3's site (6 Te).", "The crystal's gap in r²SCAN+rVV10 is 0.32 eV, and the swap leaves no level deep in it, and no free electrons or holes.", "A learned potential (PET-OMat) gave DFT its first guesses, and found no other low minimum by pushing the atoms around this pair, leaving aside any in which it goes back. Also relaxed: Bi–Sb4 (4.33 Å), at the same energy; Bi–Sb4 (4.69 Å), at the same energy; Bi–Sb2 (4.29 Å), 0.01 eV higher; Bi–Sb1 (4.64 Å), 0.01 eV higher; Sb4–Te8 (2.99 Å), 0.99 eV higher; Sb1–Te6 (3.02 Å), 1.00 eV higher; Sb3–Te6 (2.99 Å), 1.01 eV higher; Sb1–Te5 (2.99 Å), 1.01 eV higher; Sb2–Te6 (2.98 Å), 1.01 eV higher; Sb3–Te8 (3.01 Å), 1.02 eV higher; Sb2–Te8 (3.00 Å), 1.02 eV higher; Sb4–Te5 (3.01 Å), 1.02 eV higher. Further pairs were relaxed only with that potential, which puts Sb2–Te7 (2.98 Å), Sb4–Te7 (3.01 Å), Sb3–Te4 (3.00 Å) and 44 more higher, though it can misrank them."]}, "run_times": {"this_property": ["The learned potential PET-OMat, relaxations of a supercell with an antisite pair (80 atoms, 60 defect positions): 70 s on 16 vCPUs (AMD EPYC).", "r²SCAN+rVV10 relaxation in a fixed cell, 10 runs (80 atoms, 4 k-points): from 5 s (5 steps) to 6 s (9 steps) on one H100 GPU, summing to 54 s.", "r²SCAN+rVV10 relaxation in a fixed cell, 4 runs (80 atoms, 4 k-points): from 60 s to 3.1 min (both of those: 7 steps) on 16 vCPUs, summing to 7.2 min.", "r²SCAN+rVV10 single point, 17 runs (80 atoms): from 5 s (4 k-points, spin-polarised) to 7 s (18 k-points) on one H100 GPU, summing to 94 s.", "r²SCAN+rVV10 single point, 15 runs (80 atoms): from 58 s (4 k-points, spin-polarised) to 5.0 min (18 k-points) on 16 vCPUs, summing to 30 min.", "r²SCAN+rVV10 single point, 2 runs (40 atoms): 62 s (2×2×2 k-mesh) and 70 s (36 k-points) on 4 vCPUs (Intel Xeon 6975P-C).", "Together these used 10 vCPU-hours and 2.5 min of an H100.", "Its runs, timed or not, include those on the perfect crystal."]}}